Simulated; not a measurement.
{"formula": "LaIrGeN", "space_group": "P4/nmm", "property": "orbital make-up of the electronic states", "method": {"name": "r²SCAN, with Löwdin's projections of the states", "program": "our DFT code", "known_error": "In our tests on 61 crystals, our DFT code and VASP agreed within 0.05 eV on a centre and 1 point on a share nine times in ten, but another choice of orbitals often changes a share by 10 to 60% of itself, and typically moves a centre by 0.1 eV, or by 0.3 for an early metal's d and 0.7 for a metal's p."}, "notes": ["Our DFT code projects the states on free atoms' orbitals, made orthogonal by Löwdin's method, and our own script averages over energy, so counts and shares are approximate.", "A shell's centre is the mean energy of the middle 80% of its filled states, over all its element's atoms, and its marks are the means around their 10% and 90% points. Its count includes its share of the bonds, so a formally empty shell has one too.", "What a shell has below the lowest energy that is counted, as in the 2s bands of N, O and F, is left out, so its count can be short.", "Energies are from the Fermi level, and states are counted down to −12 eV, or −17 for Ge 4s. A shell may have gaps between its marks, so its centre is a mean and needn't be a level. Weight in a distant band can pull a mark far out, and the centre too.", "Densities of states are of both spins, and are converged to about 5%, except beside narrow peaks and in dips. Those at the Fermi level are averaged over about 0.1 eV, so beside a steep edge they take in its tail.", "The rest of the states lies in shells that aren't named, such as most elements' outer s, or in no orbital, as between the atoms. Most metals' empty p shells aren't projected on, so their neighbours' counts and shares take in part of that weight.", "The d shell of La is wide enough to take in part of the neighbours' states, so its weight in the filled states and at the Fermi level can be too high.", "The f shell of La is empty in the free atom, so its count is mixed in from other states, and its weight in the filled states and at the Fermi level depends much on the projection.", "These states are calculated without spin–orbit coupling, which would split Ir 5d."], "structure": {"origin_choice": 2, "cell": {"a": 4.064, "c": 8.463}, "sites": [["La", "2c", 0.25, 0.25, 0.3431], ["Ir", "2a", 0.75, 0.25, 0], ["Ge", "2c", 0.25, 0.25, 0.8438], ["N", "2c", 0.25, 0.25, 0.6212]], "relaxed_in": "r²SCAN", "starting_structure": "a calculated one from the Alexandria database"}, "values": {"filled_shells": {"La 5d": {"electrons_per_atom": 1.6, "centre_eV": -3.32, "lower_mark_eV": -6.4, "upper_mark_eV": -0.6}, "La 4f": {"electrons_per_atom": 0.2, "centre_eV": -2.45, "lower_mark_eV": -5.1, "upper_mark_eV": -0.3}, "Ir 5d": {"electrons_per_atom": 8.1, "centre_eV": -3.18, "lower_mark_eV": -5.9, "upper_mark_eV": -1.2}, "Ge 4s": {"electrons_per_atom": 1.2, "centre_eV": -9.73, "lower_mark_eV": -13.9, "upper_mark_eV": -4.8}, "Ge 4p": {"electrons_per_atom": 2.4, "centre_eV": -4.51, "lower_mark_eV": -7.3, "upper_mark_eV": -1.4}, "N 2p": {"electrons_per_atom": 4.0, "centre_eV": -3.43, "lower_mark_eV": -5.2, "upper_mark_eV": -2.0}}, "states_at_the_fermi_level_per_eV_per_atom": 0.27, "mean_states_per_eV_per_atom_in_ranges_from_the_fermi_level": {"−1.5 to 0 eV": 0.34, "−0.3 to 0 eV": 0.37, "0 to 0.3 eV": 0.26, "0 to 1.5 eV": 0.28}, "shares_at_the_fermi_level_percent": {"Ir 5d": 29, "La 5d": 29, "Ge 4p": 14, "N 2p": 11, "La 4f": 6, "Ge 4s": 4, "the rest": 8}, "states_at_the_fermi_level_per_eV_per_atom_of_its_element": {"La 5d": 0.32, "La 4f": 0.066, "Ir 5d": 0.32, "Ge 4s": 0.04, "Ge 4p": 0.15, "N 2p": 0.12}}, "ground_state": {"method": "r²SCAN", "program": "our DFT code", "energy_above_hull_meV_per_atom": 0, "magnetic_order": "none"}, "notes_on_the_results": {"notes": ["Within 1.5 eV of the Fermi level the density of states, per eV and atom and averaged over about 0.1 eV, is highest (0.61) at +1.45 eV. Within 1.5 eV of the Fermi level it is lowest (0.15) at +1.15 eV."]}, "run_times": {"this_property": ["Our DFT code, r²SCAN single point with density of states (8 atoms, 405 k-points, 2,048-point k-mesh for the density of states): 16 s on 16 vCPUs (AMD EPYC)."]}}